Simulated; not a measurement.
{"formula": "GdCuAl2", "space_group": "Cmmm", "property": "plasma frequency and Fermi velocity", "method": {"name": "r²SCAN", "program": "The DFT code and BoltzTraP2 26.3.1", "known_error": "In our tests on 28 metals, its plasma frequencies missed the measured ones by 13% in the median and were mostly too high, most of all in the magnets Fe and FeSn, at 1.7 and 2.6 times the measured."}, "notes": ["BoltzTraP2 interpolated the bands from 382 irreducible k-points. The sums over the Fermi surface are at 300 K, without spin–orbit coupling. The plasma frequency is Drude's, unscreened. All electrons are taken to have one mean free path λ, which isn't calculated. Correlations that make electrons heavier are left out.", "These are the figures of the magnetic order that is given, and can change much with that order.", "The remaining notes are on the crystal's structure and ground state.", "r²SCAN can choose the wrong magnetic order in a metal."], "structure": {"cell": {"a": 4.235, "b": 17.772, "c": 4.083}, "sites": [["Gd", "4i", 0, 0.3576, 0], ["Cu", "4j", 0, 0.0764, 0.5], ["Al", "2a", 0, 0, 0], ["Al", "2c", 0.5, 0, 0.5], ["Al", "4j", 0, 0.2107, 0.5]], "relaxed_in": "r²SCAN", "starting_structure": "a calculated one from the Open Quantum Materials Database"}, "values": {"plasma_frequency_eV": 3.8, "rms_fermi_velocity_1e5_m_per_s": 4.89, "resistivity_times_mean_free_path_1e-16_ohm_m2": 17.7, "lowest_plasma_frequency_eV": 3.17, "highest_plasma_frequency_eV": 4.31, "resistivity_times_mean_free_path_along_best_axis_1e-16_ohm_m2": 13.6, "resistivity_times_mean_free_path_along_worst_axis_1e-16_ohm_m2": 25.6}, "ground_state": {"method": "r²SCAN", "program": "dft", "energy_above_hull_meV_per_atom": 44, "magnetic_order": "antiferromagnetic"}, "notes_on_the_results": {"notes": ["The plasma frequency is 4.31 eV along a, 3.83 along c and 3.17 along b, with a root mean square of 3.80. On their own k-mesh, these sums have 0.44 states per eV and atom at the Fermi level.", "The resistivity times λ is 13.6 × 10⁻¹⁶ Ω m² along a, 17.8 along c and 25.6 along b, with a harmonic mean of 17.7.", "The remaining notes are on the crystal's structure and ground state.", "Another structure of this formula, one built by analogy with a form of PrAgAl₂, in space group R-3m, lies 31 meV per atom below the crystal."]}, "run_times": {"this_property": ["r²SCAN single point with band energies, 5 runs (16 atoms, 270 k-points, spin-polarised): from 40 s (bands at 64 k-points) to 1.9 min (bands at 320 k-points) on 16 vCPUs (Intel Xeon), summing to 6.6 min.", "BoltzTraP2, band interpolation and Boltzmann transport, 3 runs (16 atoms, 20 bands): from 6 s (133 irreducible k-points) to 8 s (64 irreducible k-points) on 4 vCPUs (AMD EPYC), summing to 20 s.", "Together these used 1.8 vCPU-hours."]}}